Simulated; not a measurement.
{"formula": "LiH", "space_group": "Fm-3m", "property": "relaxed structure and ground state", "method": {"name": "SCAN", "program": "VASP 6.6.1", "in_general": "The crystal is relaxed with density functional theory in VASP, a plane-wave PAW code, using SCAN, a meta-GGA functional, with spin. DFT starts from a learned potential's guess (PET-MAD or PET-OMat) where that lies near the starting structure, and from the starting structure too where the guess goes far. A few collinear magnetic orders are tried wherever a moment survives, and the relaxation keeps the starting symmetry unless such an order lowers it. All this is at 0 K, for perfectly ordered crystals, without zero-point energy, spin–orbit coupling, a Hubbard U or long-range dispersion forces. VASP gives the energies, forces and stresses, and our own optimiser moves the atoms and the cell, with the stress corrected for the finite cutoff."}, "structure": {"cell": {"a": 4.009}, "sites": [["Li", "4a", 0, 0, 0], ["H", "4b", 0.5, 0.5, 0.5]], "relaxed_in": "SCAN", "starting_structure": "a measured one, of the deuterated compound, from the Crystallography Open Database", "before_relaxation": {"space_group": "Fm-3m", "cell": {"a": 4.074}, "sites": [["Li", "4a", 0, 0, 0], ["H", "4b", 0.5, 0.5, 0.5]]}}, "values": {"volume_Å3_per_atom": 8.06, "density_g_per_cm3": 0.82, "formation_energy_eV_per_atom": -0.488, "band_gap_eV": 3.62, "least_direct_gap_eV": 3.62, "magnetic_order": "none"}, "measured": ["Measured at an unlisted temperature: a = 4.074 Å (Wu et al., Acta Crystallographica B, 2007; COD 2102764). That crystal had deuterium in place of hydrogen. The relaxed volume is 4.7% smaller."], "notes_on_the_results": {"notes": ["Relaxed LiH: space group Fm-3m, 2 atoms in the primitive cell, 8.06 Å³ per atom, 0.82 g/cm³", "Neighbours: Li has 6 H at 2.00 Å [LiH₆ octahedron]. H has 6 Li at 2.00 Å. The shortest Li–Li distance is 2.84 Å.", "Formation energy: −0.488 eV per atom, from bcc Li (space group Im-3m) and H₂ molecules.", "Magnetism: no moments survive from a start with parallel spins.", "Band gap (SCAN): 3.62 eV, direct, at X."]}, "run_times": {"this_calculation": ["VASP, SCAN single point, 2 runs (2 atoms): 16 s (7×7×7 k-mesh, spin-polarised, light settings) and 22 s (11×11×11 k-mesh) on 4 vCPUs (AMD EPYC).", "The learned potential PET-OMat, finite-difference Hessian to precondition DFT's relaxation (2 atoms): 9 s on 4 vCPUs (AMD EPYC).", "VASP, SCAN relaxation (2 atoms, 7×7×7 k-mesh, 3 steps): 40 s on 4 vCPUs (AMD EPYC).", "VASP, SCAN single point with band energies (2 atoms, 8×8×8 k-mesh, bands at 145 k-points): 41 s on 4 vCPUs (AMD EPYC).", "Together these used 8.5 vCPU-minutes."]}}